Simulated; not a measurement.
{"material": "amorphous Y₀.₆Mg₀.₄O₁.₃ on GaN", "family": "amorphous insulators on GaN and silicon carbide", "design": {"channel": "GaN", "host": "Y", "guest": "Mg", "share": 0.4, "nitrogen": 0}, "what": "one periodic stack of amorphous Y₀.₆Mg₀.₄O₁.₃ and GaN(0001), with two interfaces", "formula": "Ga120Mg20Y30H18N120O74", "method": "Quenched from the melt with the learned potential PET-MAD, and partly relaxed in r²SCAN with the channel's inner planes held. The barriers use this stack's line-up, HSE06 edges for the channel, and dielectric-dependent PBE0 edges for the vibrating glass. The channel is two mirrored halves, whose backs are capped with hydrogen and face each other across a gap.", "check_against_measurements": {"summary": "Barriers for holes were compared with 18 photoemission values from three groups, mostly of simple oxides on GaN. A change of insulator within one group's values was 0.63 eV off, against 1.03 eV for predicting no change, but among the metal oxides alone it was hardly better than predicting no change. Barriers for electrons failed the same check (1.6 eV off, no better than no change), and oxynitrides, the interface's own dipole and the other properties are unchecked.", "properties": {"barrier for holes": {"bar": "missed, with an error in a change of 0.63 eV, where 0.5 was allowed and predicting no change gives 1.03", "least_change_taken_as_resolved": "0.65 eV"}}, "failed": {"barrier for electrons": "an error in a change of 1.63 eV, against a bar of 0.50 and 1.60 for predicting no change"}}, "known_limit": "Against 12 measured cases on GaN and SiC, ten of this method's conduction edges were within about 0.8 eV, as often high as low. MgO's was about 3 eV too low, and that of an oxide of Al and Ti 1.5 eV too high. So a change in the barrier for electrons between insulators was no better than predicting none.", "caveats": ["By our own rule, a cell is partly crystallised if its cations' strongest Bragg peak is over half a perfect crystal's. Glassy ones have 0.15 to 0.4 of it, and some lie between.", "The hybrid's gaps of these glasses can miss those of real films by about 2 eV either way. Silica's is 9.9 eV against a measured 8.9 (Afanas'ev and Stesmans, 2000), and MgO's barriers on GaN are 2.3 eV for holes and 0.1 for electrons, against a measured 1.2 and 2.8 (Supardan and colleagues, 2019)."], "quench_ps": 13.8, "partly_crystallised": false, "strongest_bragg_peak_of_the_cations": 0.396, "barriers_ev": {"electrons": 1.225, "holes": 1.199}, "r2scan_gap_at_one_k_point_ev": 2.126, "largest_force_left_ev_angstrom": 0.147, "structure_from_learned_potential": {"lattice_angstrom": [[9.567, 5.524, 0.0], [-9.567, 5.524, 0.0], [0.0, 0.0, 46.943]], "sites_fractional": [["Ga", 0.0008, 0.4996, 0.5959], ["Ga", 0.1649, 0.832, 0.59], ["Ga", 0.9985, 0.0031, 0.5994], ["Ga", 0.1654, 0.3353, 0.6005], ["Ga", 0.3353, 0.6655, 0.6002], ["Ga", 0.3286, 0.1638, 0.5995], ["Ga", 0.4965, 0.5, 0.6011], ["Ga", 0.6668, 0.8354, 0.5897], ["Ga", 0.4933, 0.9969, 0.5994], ["Ga", 0.6644, 0.3369, 0.5978], ["Ga", 0.833, 0.6658, 0.5984], ["Ga", 0.833, 0.1702, 0.5965], ["N", 0.1718, 0.6685, 0.5834], ["N", 0.3315, 0.9999, 0.5835], ["N", 0.164, 0.1672, 0.5852], ["N", 0.3325, 0.4998, 0.585], ["N", 0.4981, 0.8337, 0.5843], ["N", 0.4956, 0.3339, 0.5851], ["N", 0.6652, 0.6658, 0.5847], ["N", 0.8336, 0.002, 0.5829], ["N", 0.6605, 0.1653, 0.5847], ["N", 0.8324, 0.5013, 0.5833], ["N", 0.9982, 0.8354, 0.5843], ["N", 0.0008, 0.3335, 0.5832], ["Ga", 0.1677, 0.6652, 0.5415], ["Ga", 0.3352, 0.0025, 0.5417], ["Ga", 0.1668, 0.1677, 0.5435], ["Ga", 0.3331, 0.4992, 0.5435], ["Ga", 0.4973, 0.8332, 0.542], ["Ga", 0.4992, 0.3336, 0.5433], ["Ga", 0.6656, 0.6636, 0.5421], ["Ga", 0.8354, 0.0022, 0.5413], ["Ga", 0.6658, 0.1668, 0.5429], ["Ga", 0.8329, 0.4995, 0.5423], ["Ga", 0.998, 0.8339, 0.5419], ["Ga", 0.0012, 0.3332, 0.5423], ["N", 0.0, 0.5, 0.5287], ["N", 0.1667, 0.8333, 0.5287], ["N", 0.0, 0.0, 0.5287], ["N", 0.1667, 0.3333, 0.5287], ["N", 0.3333, 0.6667, 0.5287], ["N", 0.3333, 0.1667, 0.5287], ["N", 0.5, 0.5, 0.5287], ["N", 0.6667, 0.8333, 0.5287], ["N", 0.5, 0.0, 0.5287], ["N", 0.6667, 0.3333, 0.5287], ["N", 0.8333, 0.6667, 0.5287], ["N", 0.8333, 0.1667, 0.5287], ["Ga", 0.0, 0.5, 0.487], ["Ga", 0.1667, 0.8333, 0.487], ["Ga", 0.0, 0.0, 0.487], ["Ga", 0.1667, 0.3333, 0.487], ["Ga", 0.3333, 0.6667, 0.487], ["Ga", 0.3333, 0.1667, 0.487], ["Ga", 0.5, 0.5, 0.487], ["Ga", 0.6667, 0.8333, 0.487], ["Ga", 0.5, 0.0, 0.487], ["Ga", 0.6667, 0.3333, 0.487], ["Ga", 0.8333, 0.6667, 0.487], ["Ga", 0.8333, 0.1667, 0.487], ["N", 0.1667, 0.6667, 0.4734], ["N", 0.3333, 1.0, 0.4734], ["N", 0.1667, 0.1667, 0.4734], ["N", 0.3333, 0.5, 0.4734], ["N", 0.5, 0.8333, 0.4734], ["N", 0.5, 0.3333, 0.4734], ["N", 0.6667, 0.6667, 0.4734], ["N", 0.8333, 1.0, 0.4734], ["N", 0.6667, 0.1667, 0.4734], ["N", 0.8333, 0.5, 0.4734], ["N", 0.0, 0.8333, 0.4734], ["N", 1.0, 0.3333, 0.4734], ["Ga", 0.1667, 0.6667, 0.4317], ["Ga", 0.3333, 1.0, 0.4317], ["Ga", 0.1667, 0.1667, 0.4317], ["Ga", 0.3333, 0.5, 0.4317], ["Ga", 0.5, 0.8333, 0.4317], ["Ga", 0.5, 0.3333, 0.4317], ["Ga", 0.6667, 0.6667, 0.4317], ["Ga", 0.8333, 1.0, 0.4317], ["Ga", 0.6667, 0.1667, 0.4317], ["Ga", 0.8333, 0.5, 0.4317], ["Ga", 0.0, 0.8333, 0.4317], ["Ga", 1.0, 0.3333, 0.4317], ["N", 0.0, 0.5, 0.4181], ["N", 0.1667, 0.8333, 0.4181], ["N", 0.0, 0.0, 0.4181], ["N", 0.1667, 0.3333, 0.4181], ["N", 0.3333, 0.6667, 0.4181], ["N", 0.3333, 0.1667, 0.4181], ["N", 0.5, 0.5, 0.4181], ["N", 0.6667, 0.8333, 0.4181], ["N", 0.5, 0.0, 0.4181], ["N", 0.6667, 0.3333, 0.4181], ["N", 0.8333, 0.6667, 0.4181], ["N", 0.8333, 0.1667, 0.4181], ["Ga", 0.0, 0.5, 0.3764], ["Ga", 0.1667, 0.8333, 0.3764], ["Ga", 0.0, 0.0, 0.3764], ["Ga", 0.1667, 0.3333, 0.3764], ["Ga", 0.3333, 0.6667, 0.3764], ["Ga", 0.3333, 0.1667, 0.3764], ["Ga", 0.5, 0.5, 0.3764], ["Ga", 0.6667, 0.8333, 0.3764], ["Ga", 0.5, 0.0, 0.3764], ["Ga", 0.6667, 0.3333, 0.3764], ["Ga", 0.8333, 0.6667, 0.3764], ["Ga", 0.8333, 0.1667, 0.3764], ["N", 0.1667, 0.6667, 0.3628], ["N", 0.3333, 1.0, 0.3628], ["N", 0.1667, 0.1667, 0.3628], ["N", 0.3333, 0.5, 0.3628], ["N", 0.5, 0.8333, 0.3628], ["N", 0.5, 0.3333, 0.3628], ["N", 0.6667, 0.6667, 0.3628], ["N", 0.8333, 1.0, 0.3628], ["N", 0.6667, 0.1667, 0.3628], ["N", 0.8333, 0.5, 0.3628], ["N", 0.0, 0.8333, 0.3628], ["N", 1.0, 0.3333, 0.3628], ["H", 0.3333, 1.0, 0.341], ["H", 0.1667, 0.1667, 0.341], ["H", 0.3333, 0.5, 0.341], ["H", 0.5, 0.8333, 0.341], ["H", 0.6667, 0.6667, 0.341], ["H", 0.6667, 0.1667, 0.341], ["H", 0.8333, 0.5, 0.341], ["H", 0.0, 0.8333, 0.341], ["H", 1.0, 0.3333, 0.341], ["Ga", 0.0016, 0.5018, 0.0008], ["Ga", 0.1684, 0.835, 0.0007], ["Ga", 0.003, 0.0007, 0.999], ["Ga", 0.171, 0.3368, 0.9978], ["Ga", 0.3379, 0.6677, 0.999], ["Ga", 0.3388, 0.172, 1.0], ["Ga", 0.5051, 0.5011, 0.9987], ["Ga", 0.6677, 0.8308, 0.0001], ["Ga", 0.4975, 0.9953, 0.0011], ["Ga", 0.6704, 0.3339, 0.9997], ["Ga", 0.836, 0.6659, 0.9991], ["Ga", 0.8384, 0.1645, 0.0012], ["N", 0.17, 0.6679, 0.0134], ["N", 0.3336, 0.0028, 0.014], ["N", 0.1693, 0.1697, 0.0125], ["N", 0.3368, 0.4997, 0.0125], ["N", 0.5014, 0.8315, 0.014], ["N", 0.5048, 0.3357, 0.0135], ["N", 0.6694, 0.6645, 0.0137], ["N", 0.8364, 0.9982, 0.014], ["N", 0.6692, 0.1652, 0.0131], ["N", 0.8353, 0.4999, 0.0139], ["N", 0.001, 0.8339, 0.0134], ["N", 0.0044, 0.3351, 0.0131], ["Ga", 0.1676, 0.667, 0.0551], ["Ga", 0.3332, 0.0006, 0.0555], ["Ga", 0.1668, 0.1672, 0.0546], ["Ga", 0.3339, 0.4998, 0.0545], ["Ga", 0.5002, 0.8327, 0.0553], ["Ga", 0.5008, 0.3341, 0.0551], ["Ga", 0.667, 0.666, 0.055], ["Ga", 0.8338, 0.9993, 0.0553], ["Ga", 0.6671, 0.1667, 0.0551], ["Ga", 0.8334, 0.5003, 0.0553], ["Ga", 0.9997, 0.8334, 0.055], ["Ga", 0.0012, 0.3337, 0.0551], ["N", 0.0, 0.5, 0.069], ["N", 0.1667, 0.8333, 0.069], ["N", 0.0, 0.0, 0.069], ["N", 0.1667, 0.3333, 0.069], ["N", 0.3333, 0.6667, 0.069], ["N", 0.3333, 0.1667, 0.069], ["N", 0.5, 0.5, 0.069], ["N", 0.6667, 0.8333, 0.069], ["N", 0.5, 0.0, 0.069], ["N", 0.6667, 0.3333, 0.069], ["N", 0.8333, 0.6667, 0.069], ["N", 0.8333, 0.1667, 0.069], ["Ga", 0.0, 0.5, 0.1107], ["Ga", 0.1667, 0.8333, 0.1107], ["Ga", 0.0, 0.0, 0.1107], ["Ga", 0.1667, 0.3333, 0.1107], ["Ga", 0.3333, 0.6667, 0.1107], ["Ga", 0.3333, 0.1667, 0.1107], ["Ga", 0.5, 0.5, 0.1107], ["Ga", 0.6667, 0.8333, 0.1107], ["Ga", 0.5, 0.0, 0.1107], ["Ga", 0.6667, 0.3333, 0.1107], ["Ga", 0.8333, 0.6667, 0.1107], ["Ga", 0.8333, 0.1667, 0.1107], ["N", 0.1667, 0.6667, 0.1243], ["N", 0.3333, 1.0, 0.1243], ["N", 0.1667, 0.1667, 0.1243], ["N", 0.3333, 0.5, 0.1243], ["N", 0.5, 0.8333, 0.1243], ["N", 0.5, 0.3333, 0.1243], ["N", 0.6667, 0.6667, 0.1243], ["N", 0.8333, 1.0, 0.1243], ["N", 0.6667, 0.1667, 0.1243], ["N", 0.8333, 0.5, 0.1243], ["N", 0.0, 0.8333, 0.1243], ["N", 1.0, 0.3333, 0.1243], ["Ga", 0.1667, 0.6667, 0.166], ["Ga", 0.3333, 1.0, 0.166], ["Ga", 0.1667, 0.1667, 0.166], ["Ga", 0.3333, 0.5, 0.166], ["Ga", 0.5, 0.8333, 0.166], ["Ga", 0.5, 0.3333, 0.166], ["Ga", 0.6667, 0.6667, 0.166], ["Ga", 0.8333, 1.0, 0.166], ["Ga", 0.6667, 0.1667, 0.166], ["Ga", 0.8333, 0.5, 0.166], ["Ga", 0.0, 0.8333, 0.166], ["Ga", 1.0, 0.3333, 0.166], ["N", 0.0, 0.5, 0.1796], ["N", 0.1667, 0.8333, 0.1796], ["N", 0.0, 0.0, 0.1796], ["N", 0.1667, 0.3333, 0.1796], ["N", 0.3333, 0.6667, 0.1796], ["N", 0.3333, 0.1667, 0.1796], ["N", 0.5, 0.5, 0.1796], ["N", 0.6667, 0.8333, 0.1796], ["N", 0.5, 0.0, 0.1796], ["N", 0.6667, 0.3333, 0.1796], ["N", 0.8333, 0.6667, 0.1796], ["N", 0.8333, 0.1667, 0.1796], ["Ga", 0.0, 0.5, 0.2213], ["Ga", 0.1667, 0.8333, 0.2213], ["Ga", 0.0, 0.0, 0.2213], ["Ga", 0.1667, 0.3333, 0.2213], ["Ga", 0.3333, 0.6667, 0.2213], ["Ga", 0.3333, 0.1667, 0.2213], ["Ga", 0.5, 0.5, 0.2213], ["Ga", 0.6667, 0.8333, 0.2213], ["Ga", 0.5, 0.0, 0.2213], ["Ga", 0.6667, 0.3333, 0.2213], ["Ga", 0.8333, 0.6667, 0.2213], ["Ga", 0.8333, 0.1667, 0.2213], ["N", 0.1667, 0.6667, 0.2349], ["N", 0.3333, 1.0, 0.2349], ["N", 0.1667, 0.1667, 0.2349], ["N", 0.3333, 0.5, 0.2349], ["N", 0.5, 0.8333, 0.2349], ["N", 0.5, 0.3333, 0.2349], ["N", 0.6667, 0.6667, 0.2349], ["N", 0.8333, 1.0, 0.2349], ["N", 0.6667, 0.1667, 0.2349], ["N", 0.8333, 0.5, 0.2349], ["N", 0.0, 0.8333, 0.2349], ["N", 1.0, 0.3333, 0.2349], ["H", 0.3333, 1.0, 0.2567], ["H", 0.1667, 0.1667, 0.2567], ["H", 0.3333, 0.5, 0.2567], ["H", 0.5, 0.8333, 0.2567], ["H", 0.6667, 0.6667, 0.2567], ["H", 0.6667, 0.1667, 0.2567], ["H", 0.8333, 0.5, 0.2567], ["H", 0.0, 0.8333, 0.2567], ["H", 1.0, 0.3333, 0.2567], ["O", 0.1055, 0.9053, 0.858], ["O", 0.0149, 0.5208, 0.6336], ["Y", 0.0262, 0.5275, 0.8732], ["O", 0.2636, 0.2339, 0.6992], ["O", 0.8398, 0.6677, 0.6369], ["Y", 0.4118, 0.1937, 0.8065], ["Mg", 0.8329, 0.2085, 0.7686], ["O", 0.6759, 0.8232, 0.9619], ["O", 0.3492, 0.6674, 0.6386], ["O", 0.0728, 0.862, 0.6863], ["Y", 0.8806, 0.1658, 0.8834], ["O", 0.77, 0.1515, 0.6921], ["O", 0.9089, 0.6341, 0.7904], ["O", 0.494, 0.1395, 0.9113], ["Y", 0.0219, 0.683, 0.7159], ["Y", 0.1654, 0.6676, 0.9368], ["Mg", 0.7746, 0.5094, 0.8193], ["Mg", 0.4857, 0.6522, 0.6636], ["O", 0.0074, 0.0026, 0.9591], ["O", 0.1547, 0.3388, 0.6394], ["O", 0.6734, 0.3505, 0.6371], ["O", 0.5168, 0.5038, 0.9587], ["O", 0.1688, 0.6809, 0.7508], ["O", 0.6726, 0.4626, 0.9099], ["O", 0.5075, 0.2011, 0.7626], ["O", 0.8609, 0.3239, 0.9107], ["Mg", 0.8937, 0.3368, 0.7079], ["O", 0.8179, 0.9473, 0.8637], ["Y", 0.0436, 0.5262, 0.7849], ["O", 0.2148, 0.7182, 0.6914], ["Y", 0.6434, 0.287, 0.8779], ["O", 0.1882, 0.9872, 0.9145], ["Y", 0.8739, 0.8266, 0.6679], ["O", 0.9216, 0.5004, 0.6882], ["Mg", 0.7144, 0.9608, 0.7059], ["O", 0.9623, 0.994, 0.6374], ["Y", 0.5752, 0.1074, 0.7275], ["O", 0.6765, 0.3336, 0.96], ["O", 0.8157, 0.4873, 0.8581], ["Y", 0.5912, 0.6394, 0.7279], ["O", 0.9834, 0.9423, 0.7982], ["Mg", 0.8347, 0.4963, 0.9374], ["O", 0.3444, 0.3511, 0.9048], ["Y", 0.3208, 0.0046, 0.8776], ["Mg", 0.386, 0.2187, 0.7329], ["Mg", 0.3349, 0.0154, 0.9448], ["O", 0.3178, 0.0096, 0.7245], ["Y", 0.2388, 0.3852, 0.728], ["O", 0.584, 0.4215, 0.8021], ["O", 0.8265, 0.3633, 0.798], ["O", 0.9179, 0.0051, 0.6988], ["Y", 0.6021, 0.8551, 0.8833], ["O", 0.5744, 0.6705, 0.9039], ["O", 0.6613, 0.7677, 0.6868], ["Y", 0.792, 0.9047, 0.8188], ["Y", 0.2354, 0.3583, 0.8632], ["O", 0.3215, 0.1401, 0.6378], ["O", 0.694, 0.7439, 0.775], ["O", 0.3996, 0.8542, 0.8705], ["O", 0.516, 0.1962, 0.6892], ["Mg", 0.9929, 0.3373, 0.9443], ["O", 0.167, 0.3419, 0.9571], ["O", 0.8514, 0.159, 0.9613], ["O", 0.5, 0.5073, 0.6402], ["Y", 0.1056, 0.0243, 0.7189], ["Mg", 0.5205, 0.3436, 0.9381], ["Y", 0.7678, 0.6439, 0.8831], ["Mg", 0.8455, 0.2515, 0.8271], ["Y", 0.6862, 0.4236, 0.7595], ["O", 0.1943, 0.5345, 0.9028], ["O", 0.7167, 0.159, 0.8576], ["O", 0.491, 0.4235, 0.7362], ["O", 0.0544, 0.8568, 0.7481], ["O", 0.8668, 0.1201, 0.8027], ["O", 0.0628, 0.3455, 0.7667], ["Y", 0.0888, 0.1805, 0.7916], ["Y", 0.5342, 0.5904, 0.8096], ["O", 0.7177, 0.671, 0.8367], ["O", 0.3534, 0.188, 0.9601], ["O", 0.8441, 0.6623, 0.9596], ["O", 0.6964, 0.0174, 0.7484], ["O", 0.0717, 0.3509, 0.6982], ["Y", 0.424, 0.3092, 0.6652], ["Mg", 0.0016, 0.96, 0.8836], ["O", 0.9899, 0.6441, 0.9083], ["O", 0.4573, 0.1803, 0.8504], ["O", 0.2904, 0.9346, 0.8002], ["O", 0.792, 0.6253, 0.7327], ["Mg", 0.2394, 0.8885, 0.7587], ["O", 0.9973, 0.5001, 0.9607], ["Y", 0.3237, 0.9353, 0.6785], ["O", 0.3621, 0.5635, 0.8381], ["Mg", 0.5902, 0.8485, 0.7707], ["O", 0.3294, 0.6579, 0.9598], ["O", 0.4436, 0.6851, 0.752], ["O", 0.4721, 0.9836, 0.6381], ["Mg", 0.0064, 0.8325, 0.9393], ["O", 0.1208, 0.6392, 0.8275], ["O", 0.5609, 0.8229, 0.8126], ["Mg", 0.6863, 0.6766, 0.9422], ["Y", 0.3528, 0.7571, 0.8297], ["Y", 0.1845, 0.177, 0.932], ["O", 0.7837, 0.3136, 0.7408], ["Y", 0.6497, 0.1617, 0.657], ["Mg", 0.8277, 0.9748, 0.9433], ["O", 0.8279, 0.1667, 0.635], ["O", 0.1704, 0.8406, 0.9609], ["O", 0.8658, 0.8283, 0.9121], ["O", 0.2125, 0.1906, 0.7549], ["Mg", 0.8759, 0.763, 0.7665], ["Y", 0.6595, 0.1394, 0.9404], ["Mg", 0.852, 0.5093, 0.6513], ["Y", 0.1615, 0.5304, 0.6655], ["Mg", 0.3485, 0.7217, 0.7202], ["O", 0.0222, 0.3392, 0.8521], ["Y", 0.3739, 0.5342, 0.929], ["Y", 0.9827, 0.1744, 0.665], ["O", 0.3674, 0.5644, 0.6982], ["Y", 0.0765, 0.8246, 0.8165], ["O", 0.0726, 0.1601, 0.8913], ["O", 0.4799, 0.9907, 0.9624], ["O", 0.7185, 0.0117, 0.9133], ["O", 0.2569, 0.2564, 0.8226], ["O", 0.4944, 0.9121, 0.7024]]}, "structure_after_r2scan": {"lattice_angstrom": [[9.567, 5.524, 0.0], [-9.567, 5.524, 0.0], [0.0, 0.0, 46.943]], "sites_fractional": [["Ga", 0.0006, 0.4989, 0.5964], ["Ga", 0.1644, 0.8312, 0.5905], ["Ga", 0.9976, 0.0016, 0.5996], ["Ga", 0.1638, 0.3339, 0.6007], ["Ga", 0.3351, 0.6639, 0.6004], ["Ga", 0.3275, 0.1626, 0.5997], ["Ga", 0.4954, 0.4973, 0.6014], ["Ga", 0.6667, 0.8344, 0.5903], ["Ga", 0.4911, 0.9947, 0.5993], ["Ga", 0.6638, 0.3351, 0.5982], ["Ga", 0.832, 0.6642, 0.5987], ["Ga", 0.8319, 0.1684, 0.5966], ["N", 0.1714, 0.6676, 0.5836], ["N", 0.3306, 0.9995, 0.5834], ["N", 0.1631, 0.1661, 0.5853], ["N", 0.332, 0.4982, 0.5851], ["N", 0.4975, 0.8324, 0.5843], ["N", 0.4953, 0.3323, 0.5852], ["N", 0.6642, 0.6642, 0.585], ["N", 0.8334, 0.001, 0.583], ["N", 0.6594, 0.1638, 0.5847], ["N", 0.8319, 0.5, 0.5836], ["N", 0.9973, 0.8339, 0.5845], ["N", 0.9997, 0.3327, 0.5833], ["Ga", 0.1677, 0.665, 0.5419], ["Ga", 0.3349, 0.0024, 0.5419], ["Ga", 0.1667, 0.1677, 0.5437], ["Ga", 0.3329, 0.4988, 0.5437], ["Ga", 0.4974, 0.8331, 0.5422], ["Ga", 0.4992, 0.3334, 0.5436], ["Ga", 0.6655, 0.6635, 0.5424], ["Ga", 0.8353, 0.0021, 0.5415], ["Ga", 0.6656, 0.1667, 0.5431], ["Ga", 0.8328, 0.4993, 0.5425], ["Ga", 0.9979, 0.8337, 0.5421], ["Ga", 0.0011, 0.3332, 0.5425], ["N", 0.0, 0.5, 0.5287], ["N", 0.1667, 0.8333, 0.5287], ["N", 0.0, 0.0, 0.5287], ["N", 0.1667, 0.3333, 0.5287], ["N", 0.3333, 0.6667, 0.5287], ["N", 0.3333, 0.1667, 0.5287], ["N", 0.5, 0.5, 0.5287], ["N", 0.6667, 0.8333, 0.5287], ["N", 0.5, 0.0, 0.5287], ["N", 0.6667, 0.3333, 0.5287], ["N", 0.8333, 0.6667, 0.5287], ["N", 0.8333, 0.1667, 0.5287], ["Ga", 0.0, 0.5, 0.487], ["Ga", 0.1667, 0.8333, 0.487], ["Ga", 0.0, 0.0, 0.487], ["Ga", 0.1667, 0.3333, 0.487], ["Ga", 0.3333, 0.6667, 0.487], ["Ga", 0.3333, 0.1667, 0.487], ["Ga", 0.5, 0.5, 0.487], ["Ga", 0.6667, 0.8333, 0.487], ["Ga", 0.5, 0.0, 0.487], ["Ga", 0.6667, 0.3333, 0.487], ["Ga", 0.8333, 0.6667, 0.487], ["Ga", 0.8333, 0.1667, 0.487], ["N", 0.1667, 0.6667, 0.4734], ["N", 0.3333, 1.0, 0.4734], ["N", 0.1667, 0.1667, 0.4734], ["N", 0.3333, 0.5, 0.4734], ["N", 0.5, 0.8333, 0.4734], ["N", 0.5, 0.3333, 0.4734], ["N", 0.6667, 0.6667, 0.4734], ["N", 0.8333, 1.0, 0.4734], ["N", 0.6667, 0.1667, 0.4734], ["N", 0.8333, 0.5, 0.4734], ["N", 0.0, 0.8333, 0.4734], ["N", 1.0, 0.3333, 0.4734], ["Ga", 0.1667, 0.6667, 0.4317], ["Ga", 0.3333, 1.0, 0.4317], ["Ga", 0.1667, 0.1667, 0.4317], ["Ga", 0.3333, 0.5, 0.4317], ["Ga", 0.5, 0.8333, 0.4317], ["Ga", 0.5, 0.3333, 0.4317], ["Ga", 0.6667, 0.6667, 0.4317], ["Ga", 0.8333, 1.0, 0.4317], ["Ga", 0.6667, 0.1667, 0.4317], ["Ga", 0.8333, 0.5, 0.4317], ["Ga", 0.0, 0.8333, 0.4317], ["Ga", 1.0, 0.3333, 0.4317], ["N", 0.0, 0.5, 0.4181], ["N", 0.1667, 0.8333, 0.4181], ["N", 0.0, 0.0, 0.4181], ["N", 0.1667, 0.3333, 0.4181], ["N", 0.3333, 0.6667, 0.4181], ["N", 0.3333, 0.1667, 0.4181], ["N", 0.5, 0.5, 0.4181], ["N", 0.6667, 0.8333, 0.4181], ["N", 0.5, 0.0, 0.4181], ["N", 0.6667, 0.3333, 0.4181], ["N", 0.8333, 0.6667, 0.4181], ["N", 0.8333, 0.1667, 0.4181], ["Ga", 0.0, 0.5, 0.3764], ["Ga", 0.1667, 0.8333, 0.3764], ["Ga", 0.0, 0.0, 0.3764], ["Ga", 0.1667, 0.3333, 0.3764], ["Ga", 0.3333, 0.6667, 0.3764], ["Ga", 0.3333, 0.1667, 0.3764], ["Ga", 0.5, 0.5, 0.3764], ["Ga", 0.6667, 0.8333, 0.3764], ["Ga", 0.5, 0.0, 0.3764], ["Ga", 0.6667, 0.3333, 0.3764], ["Ga", 0.8333, 0.6667, 0.3764], ["Ga", 0.8333, 0.1667, 0.3764], ["N", 0.1667, 0.6667, 0.3628], ["N", 0.3333, 1.0, 0.3628], ["N", 0.1667, 0.1667, 0.3628], ["N", 0.3333, 0.5, 0.3628], ["N", 0.5, 0.8333, 0.3628], ["N", 0.5, 0.3333, 0.3628], ["N", 0.6667, 0.6667, 0.3628], ["N", 0.8333, 1.0, 0.3628], ["N", 0.6667, 0.1667, 0.3628], ["N", 0.8333, 0.5, 0.3628], ["N", 0.0, 0.8333, 0.3628], ["N", 1.0, 0.3333, 0.3628], ["H", 0.3333, 1.0, 0.341], ["H", 0.1667, 0.1667, 0.341], ["H", 0.3333, 0.5, 0.341], ["H", 0.5, 0.8333, 0.341], ["H", 0.6667, 0.6667, 0.341], ["H", 0.6667, 0.1667, 0.341], ["H", 0.8333, 0.5, 0.341], ["H", 0.0, 0.8333, 0.341], ["H", 1.0, 0.3333, 0.341], ["Ga", 0.001, 0.5021, 0.0008], ["Ga", 0.1679, 0.8351, 0.0009], ["Ga", 0.0023, 0.0013, 0.9993], ["Ga", 0.1702, 0.3371, 0.9979], ["Ga", 0.3374, 0.6682, 0.9988], ["Ga", 0.3379, 0.1723, 0.0003], ["Ga", 0.5041, 0.5012, 0.999], ["Ga", 0.6678, 0.8319, 0.0004], ["Ga", 0.4976, 0.9961, 0.001], ["Ga", 0.67, 0.3344, 0.9998], ["Ga", 0.8352, 0.6666, 0.9992], ["Ga", 0.8382, 0.1653, 0.0009], ["N", 0.1697, 0.6681, 0.0134], ["N", 0.3335, 0.0031, 0.0141], ["N", 0.1687, 0.1703, 0.0127], ["N", 0.3363, 0.5005, 0.0126], ["N", 0.501, 0.832, 0.014], ["N", 0.5046, 0.336, 0.0137], ["N", 0.6688, 0.665, 0.0139], ["N", 0.8365, 0.9996, 0.0141], ["N", 0.6692, 0.1658, 0.0131], ["N", 0.8351, 0.5007, 0.0139], ["N", 0.0007, 0.8344, 0.0135], ["N", 0.0042, 0.3357, 0.0131], ["Ga", 0.1675, 0.667, 0.0551], ["Ga", 0.3332, 0.0006, 0.0554], ["Ga", 0.1667, 0.1674, 0.0546], ["Ga", 0.3338, 0.5, 0.0545], ["Ga", 0.5, 0.8327, 0.0552], ["Ga", 0.5009, 0.3342, 0.0551], ["Ga", 0.6669, 0.6661, 0.055], ["Ga", 0.8338, 0.9996, 0.0553], ["Ga", 0.667, 0.1667, 0.055], ["Ga", 0.8334, 0.5004, 0.0552], ["Ga", 0.9995, 0.8334, 0.055], ["Ga", 0.0011, 0.3338, 0.055], ["N", 0.0, 0.5, 0.069], ["N", 0.1667, 0.8333, 0.069], ["N", 0.0, 0.0, 0.069], ["N", 0.1667, 0.3333, 0.069], ["N", 0.3333, 0.6667, 0.069], ["N", 0.3333, 0.1667, 0.069], ["N", 0.5, 0.5, 0.069], ["N", 0.6667, 0.8333, 0.069], ["N", 0.5, 0.0, 0.069], ["N", 0.6667, 0.3333, 0.069], ["N", 0.8333, 0.6667, 0.069], ["N", 0.8333, 0.1667, 0.069], ["Ga", 0.0, 0.5, 0.1107], ["Ga", 0.1667, 0.8333, 0.1107], ["Ga", 0.0, 0.0, 0.1107], ["Ga", 0.1667, 0.3333, 0.1107], ["Ga", 0.3333, 0.6667, 0.1107], ["Ga", 0.3333, 0.1667, 0.1107], ["Ga", 0.5, 0.5, 0.1107], ["Ga", 0.6667, 0.8333, 0.1107], ["Ga", 0.5, 0.0, 0.1107], ["Ga", 0.6667, 0.3333, 0.1107], ["Ga", 0.8333, 0.6667, 0.1107], ["Ga", 0.8333, 0.1667, 0.1107], ["N", 0.1667, 0.6667, 0.1243], ["N", 0.3333, 1.0, 0.1243], ["N", 0.1667, 0.1667, 0.1243], ["N", 0.3333, 0.5, 0.1243], ["N", 0.5, 0.8333, 0.1243], ["N", 0.5, 0.3333, 0.1243], ["N", 0.6667, 0.6667, 0.1243], ["N", 0.8333, 1.0, 0.1243], ["N", 0.6667, 0.1667, 0.1243], ["N", 0.8333, 0.5, 0.1243], ["N", 0.0, 0.8333, 0.1243], ["N", 1.0, 0.3333, 0.1243], ["Ga", 0.1667, 0.6667, 0.166], ["Ga", 0.3333, 1.0, 0.166], ["Ga", 0.1667, 0.1667, 0.166], ["Ga", 0.3333, 0.5, 0.166], ["Ga", 0.5, 0.8333, 0.166], ["Ga", 0.5, 0.3333, 0.166], ["Ga", 0.6667, 0.6667, 0.166], ["Ga", 0.8333, 1.0, 0.166], ["Ga", 0.6667, 0.1667, 0.166], ["Ga", 0.8333, 0.5, 0.166], ["Ga", 0.0, 0.8333, 0.166], ["Ga", 1.0, 0.3333, 0.166], ["N", 0.0, 0.5, 0.1796], ["N", 0.1667, 0.8333, 0.1796], ["N", 0.0, 0.0, 0.1796], ["N", 0.1667, 0.3333, 0.1796], ["N", 0.3333, 0.6667, 0.1796], ["N", 0.3333, 0.1667, 0.1796], ["N", 0.5, 0.5, 0.1796], ["N", 0.6667, 0.8333, 0.1796], ["N", 0.5, 0.0, 0.1796], ["N", 0.6667, 0.3333, 0.1796], ["N", 0.8333, 0.6667, 0.1796], ["N", 0.8333, 0.1667, 0.1796], ["Ga", 0.0, 0.5, 0.2213], ["Ga", 0.1667, 0.8333, 0.2213], ["Ga", 0.0, 0.0, 0.2213], ["Ga", 0.1667, 0.3333, 0.2213], ["Ga", 0.3333, 0.6667, 0.2213], ["Ga", 0.3333, 0.1667, 0.2213], ["Ga", 0.5, 0.5, 0.2213], ["Ga", 0.6667, 0.8333, 0.2213], ["Ga", 0.5, 0.0, 0.2213], ["Ga", 0.6667, 0.3333, 0.2213], ["Ga", 0.8333, 0.6667, 0.2213], ["Ga", 0.8333, 0.1667, 0.2213], ["N", 0.1667, 0.6667, 0.2349], ["N", 0.3333, 1.0, 0.2349], ["N", 0.1667, 0.1667, 0.2349], ["N", 0.3333, 0.5, 0.2349], ["N", 0.5, 0.8333, 0.2349], ["N", 0.5, 0.3333, 0.2349], ["N", 0.6667, 0.6667, 0.2349], ["N", 0.8333, 1.0, 0.2349], ["N", 0.6667, 0.1667, 0.2349], ["N", 0.8333, 0.5, 0.2349], ["N", 0.0, 0.8333, 0.2349], ["N", 1.0, 0.3333, 0.2349], ["H", 0.3333, 1.0, 0.2567], ["H", 0.1667, 0.1667, 0.2567], ["H", 0.3333, 0.5, 0.2567], ["H", 0.5, 0.8333, 0.2567], ["H", 0.6667, 0.6667, 0.2567], ["H", 0.6667, 0.1667, 0.2567], ["H", 0.8333, 0.5, 0.2567], ["H", 0.0, 0.8333, 0.2567], ["H", 1.0, 0.3333, 0.2567], ["O", 0.1017, 0.9032, 0.859], ["O", 0.0143, 0.5199, 0.6342], ["Y", 0.0218, 0.5258, 0.8734], ["O", 0.2646, 0.2303, 0.6999], ["O", 0.8386, 0.6651, 0.6373], ["Y", 0.4064, 0.1947, 0.8069], ["Mg", 0.8304, 0.2073, 0.7683], ["O", 0.6778, 0.825, 0.9623], ["O", 0.3494, 0.6648, 0.6388], ["O", 0.0724, 0.8595, 0.687], ["Y", 0.874, 0.1651, 0.8826], ["O", 0.7697, 0.1481, 0.6919], ["O", 0.9087, 0.6369, 0.7922], ["O", 0.492, 0.1427, 0.9115], ["Y", 0.0212, 0.6806, 0.7169], ["Y", 0.1635, 0.6684, 0.9366], ["Mg", 0.7683, 0.5163, 0.8203], ["Mg", 0.4858, 0.6478, 0.6636], ["O", 0.0066, 0.0034, 0.9595], ["O", 0.1508, 0.3364, 0.6394], ["O", 0.6722, 0.3465, 0.6375], ["O", 0.5144, 0.5032, 0.9592], ["O", 0.1646, 0.679, 0.7524], ["O", 0.6716, 0.465, 0.9104], ["O", 0.5048, 0.1965, 0.7636], ["O", 0.8575, 0.3238, 0.9105], ["Mg", 0.8908, 0.3337, 0.7078], ["O", 0.8137, 0.9478, 0.8633], ["Y", 0.0406, 0.5267, 0.7863], ["O", 0.2134, 0.714, 0.6923], ["Y", 0.6381, 0.2899, 0.8776], ["O", 0.1872, 0.9879, 0.915], ["Y", 0.8745, 0.8244, 0.6683], ["O", 0.9188, 0.499, 0.6889], ["Mg", 0.7119, 0.9569, 0.7059], ["O", 0.9605, 0.9908, 0.6376], ["Y", 0.5717, 0.1036, 0.7277], ["O", 0.6753, 0.3339, 0.9603], ["O", 0.8137, 0.4882, 0.8584], ["Y", 0.5928, 0.6342, 0.7285], ["O", 0.9819, 0.9441, 0.7993], ["Mg", 0.8329, 0.4969, 0.9376], ["O", 0.3415, 0.3494, 0.9052], ["Y", 0.3185, 0.0047, 0.8781], ["Mg", 0.3823, 0.2149, 0.7345], ["Mg", 0.334, 0.0168, 0.945], ["O", 0.3169, 0.0064, 0.7255], ["Y", 0.2379, 0.3829, 0.7279], ["O", 0.5788, 0.4207, 0.8028], ["O", 0.8199, 0.3632, 0.7969], ["O", 0.9165, 0.002, 0.6988], ["Y", 0.5999, 0.8501, 0.8838], ["O", 0.5725, 0.6684, 0.9051], ["O", 0.6612, 0.7625, 0.6872], ["Y", 0.7868, 0.9035, 0.8184], ["Y", 0.2316, 0.3595, 0.8637], ["O", 0.3189, 0.1386, 0.638], ["O", 0.6917, 0.7419, 0.7757], ["O", 0.3983, 0.8538, 0.872], ["O", 0.5119, 0.1872, 0.6889], ["Mg", 0.993, 0.3387, 0.9435], ["O", 0.1666, 0.3427, 0.9574], ["O", 0.8506, 0.1608, 0.9612], ["O", 0.4983, 0.5017, 0.6405], ["Y", 0.1041, 0.0222, 0.7193], ["Mg", 0.5185, 0.3433, 0.9382], ["Y", 0.7703, 0.6458, 0.8836], ["Mg", 0.8396, 0.2529, 0.8265], ["Y", 0.6845, 0.4175, 0.7608], ["O", 0.1859, 0.5267, 0.9039], ["O", 0.7118, 0.164, 0.8571], ["O", 0.4887, 0.4193, 0.7373], ["O", 0.0529, 0.8565, 0.7489], ["O", 0.8616, 0.1195, 0.8029], ["O", 0.0598, 0.3461, 0.7673], ["Y", 0.0842, 0.1807, 0.7921], ["Y", 0.5267, 0.588, 0.8101], ["O", 0.7109, 0.6682, 0.8377], ["O", 0.3511, 0.1886, 0.9606], ["O", 0.8426, 0.6632, 0.9599], ["O", 0.6919, 0.0126, 0.7487], ["O", 0.0699, 0.3484, 0.6983], ["Y", 0.4239, 0.3047, 0.6659], ["Mg", 0.9975, 0.9624, 0.8835], ["O", 0.9873, 0.6446, 0.9086], ["O", 0.4496, 0.182, 0.851], ["O", 0.2892, 0.9356, 0.8013], ["O", 0.7912, 0.6202, 0.7342], ["Mg", 0.2373, 0.8861, 0.7598], ["O", 0.9965, 0.5003, 0.9607], ["Y", 0.322, 0.9319, 0.6792], ["O", 0.3614, 0.5677, 0.8399], ["Mg", 0.5842, 0.8423, 0.7705], ["O", 0.3272, 0.6585, 0.9598], ["O", 0.4396, 0.6762, 0.7519], ["O", 0.4674, 0.9797, 0.638], ["Mg", 0.0051, 0.8338, 0.9394], ["O", 0.1203, 0.6413, 0.8287], ["O", 0.5543, 0.8193, 0.8123], ["Mg", 0.6838, 0.676, 0.9425], ["Y", 0.3513, 0.7602, 0.8307], ["Y", 0.1819, 0.1766, 0.9321], ["O", 0.7769, 0.3068, 0.7403], ["Y", 0.6464, 0.1555, 0.657], ["Mg", 0.8275, 0.9752, 0.9428], ["O", 0.8244, 0.1613, 0.6349], ["O", 0.1694, 0.8408, 0.9613], ["O", 0.8638, 0.8315, 0.9125], ["O", 0.2087, 0.1882, 0.7559], ["Mg", 0.874, 0.7606, 0.7672], ["Y", 0.6591, 0.1415, 0.9397], ["Mg", 0.8503, 0.5063, 0.6517], ["Y", 0.1617, 0.5277, 0.6658], ["Mg", 0.3513, 0.7183, 0.7197], ["O", 0.0184, 0.3394, 0.8516], ["Y", 0.3702, 0.5318, 0.9294], ["Y", 0.9791, 0.1709, 0.6652], ["O", 0.3664, 0.5593, 0.6978], ["Y", 0.075, 0.826, 0.8171], ["O", 0.0664, 0.1614, 0.8921], ["O", 0.4805, 0.9933, 0.9624], ["O", 0.7161, 0.0115, 0.9131], ["O", 0.2542, 0.2614, 0.8228], ["O", 0.4946, 0.9089, 0.7023]]}, "definitions": "The barrier for holes is the channel's valence edge less the insulator's, and that for electrons is the insulator's conduction edge less the channel's. By our own rule, the glass's valence edge passes over one filled level for every 20 anions, which in oxides usually puts it 0.2 to 0.7 eV under the highest, and with nitrogen can put it further. Its conduction edge passes over up to as many empty levels that are spread over fewer than ten atoms.", "run_times": ["r²SCAN and HSE06 on the channel's crystal (4 atoms): 11 s on 16 vCPUs (Intel Xeon).", "melt, quench and vibrations of the glass with PET-MAD, 6 runs (108 atoms): 1,832 to 1,926 s each on 4 vCPUs (AMD EPYC).", "r²SCAN relaxation of the glass in the DFT code, 6 runs (108 atoms): 109 to 269 s each on 16 vCPUs (AMD EPYC, Intel Xeon).", "levels of the glass in the DFT code, once with HSE06 and twice with dielectric-dependent PBE0, 6 runs (108 atoms): 342 to 834 s each on 16 vCPUs (AMD EPYC, Intel Xeon).", "melt and quench of the insulator on the channel with PET-MAD, 10 runs (292 atoms): 548 to 1,705 s each on 16 vCPUs (AMD EPYC, Intel Xeon).", "r²SCAN relaxation of the stack in the DFT code, 10 runs (382 atoms): 461 to 1,445 s each on 16 vCPUs (Intel Xeon)."]}